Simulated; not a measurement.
{"formula": "Li2Rh2GeO6", "space_group": "C2/m", "property": "refractive index and optical absorption", "method": {"name": "r²SCAN by independent particles, moved to HSE06's gap, without excitons, local fields, phonons or spin–orbit coupling", "program": "dft", "known_error": "In our tests on 54 crystals with direct gaps over 1.2 eV, it missed the refractive index measured below the gap by 3% on average, while Abbe numbers were about a quarter too high, and absorption near the edge was often only half the measured."}, "notes": ["If this gap lies between the filled and the empty d levels of Rh, excitations within that shell can absorb light far below it.", "The onsets share the error of HSE06's gap. In our tests on 13 compounds of Ru, Rh or Os without moments, to which it gave under 2.3 eV, HSE06's gap was always wider than the measured one, by 0.35 eV on average.", "Coordinates of k are in the reciprocal axes of the conventional cell.", "The remaining notes are on the crystal's structure and ground state.", "In our tests on compounds of Rh, Ir, Pd, Pt or Au with oxygen or a halogen, the gap in r²SCAN was typically 30 to 50% narrower than HSE06's, which may itself be too wide."], "values": {"refractive_index_at_long_wavelengths": 2.17, "electronic_permittivity": 4.71, "refractive_index_at_589_nm": 2.24, "refractive_index_at_589_nm_by_polarisation": {"perpendicular to the ab plane": 2.02, "along b": 2.31, "along a": 2.36}, "birefringence_at_long_wavelengths": 0.301, "birefringence_at_589_nm": 0.339, "abbe_number": 24, "onset_of_direct_absorption_at_1_per_μm_eV": 3.89, "onset_above_band_gap_eV": 0.17, "onset_of_direct_absorption_at_10_per_μm_eV": 4.05, "direct_absorption_at_589_nm_per_μm": 0, "efficiency_of_an_ideal_solar_cell_0.5_μm_thick_by_direct_absorption_percent": 0.1}, "structure": {"cell": {"a": 5.178, "b": 8.931, "c": 5.096, "beta": 110.12}, "sites": [["Li", "4g", 0, 0.1715, 0], ["Rh", "4h", 0, 0.3348, 0.5], ["Ge", "2c", 0, 0, 0.5], ["O", "4i", 0.2305, 0, 0.2834], ["O", "8j", 0.2301, 0.163, 0.7151]], "relaxed_in": "r²SCAN", "starting_structure": "a calculated one from the Alexandria database"}, "ground_state": {"method": "r²SCAN", "program": "dft", "energy_above_hull_meV_per_atom": 48, "magnetic_order": "none"}, "notes_on_the_results": {"notes": ["Every transition is moved up by 1.63 eV, which makes the least direct gap 3.86 eV, as in HSE06. The band gap in HSE06 is 3.72 eV, and without phonons nothing is absorbed between the two.", "The transition across r²SCAN's least direct gap, at the zone-boundary point k = (0, 1, 0.5), is forbidden or nearly so: its Kane energy 2|p|²/m is under 0.01 eV. The first transition at that point whose mean Kane energy is 1 eV or more lies 2.58 eV higher.", "Some polarisation reaches 1 per μm at 3.87 eV, and at 4.00 eV all of them do, a spread of 0.13 eV. The first polarisation lies at 33° from a and the last at 12° from c, 89° apart.", "Up to 11 eV, the mean ε₂, smoothed by 0.1 eV, has peaks of 2.5 at 4.7 eV, 2.9 at 5.4 eV, 6.2 at 6.6 eV and 9.3 at 7.4 eV."]}, "run_times": {"this_property": ["HSE06 single point with band energies (11 atoms, 100 k-points, bands at 8 k-points): 20 s on 16 vCPUs (Intel Xeon).", "r²SCAN single point with independent-particle optics (11 atoms, 180 k-points, 83 bands, k·p interpolation between the k-points): 39 s on 4 vCPUs (Intel Xeon).", "r²SCAN single point with independent-particle optics (11 atoms, 180 k-points, 1 k-point for the optics, 26 empty bands): 15 s on 4 vCPUs (Intel Xeon).", "Together these used 8.9 vCPU-minutes."]}}